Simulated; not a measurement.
{"formula": "Y3RhPd2", "space_group": "P4/mmm", "property": "orbital make-up of the electronic states", "method": {"name": "r²SCAN, with Löwdin's projections of the states", "program": "our DFT code", "known_error": "In our tests on 61 crystals, our DFT code and VASP agreed within 0.05 eV on a centre and 1 point on a share nine times in ten, but another choice of orbitals often changes a share by 10 to 60% of itself, and typically moves a centre by 0.1 eV, or by 0.3 for an early metal's d and 0.7 for a metal's p."}, "notes": ["Our DFT code projects the states on free atoms' orbitals, made orthogonal by Löwdin's method, and our own script averages over energy, so counts and shares are approximate.", "A shell's centre is the mean energy of the middle 80% of its filled states, over all its element's atoms, and its marks are the means around their 10% and 90% points. Its count includes its share of the bonds, so a formally empty shell has one too.", "Energies are from the Fermi level, and states are counted down to −12 eV, or −17 for Y 4d. A shell may have gaps between its marks, so its centre is a mean and needn't be a level. Weight in a distant band can pull a mark far out, and the centre too.", "Densities of states are of both spins, and are converged to about 5%, except beside narrow peaks and in dips. Those at the Fermi level are averaged over about 0.1 eV, so beside a steep edge they take in its tail.", "The rest of the states lies in shells that aren't named, such as most elements' outer s, or in no orbital, as between the atoms. Most metals' empty p shells aren't projected on, so their neighbours' counts and shares take in part of that weight.", "The d shell of Y is wide enough to take in part of the neighbours' states, so its weight in the filled states and at the Fermi level can be too high."], "structure": {"cell": {"a": 3.46, "c": 10.482}, "sites": [["Y", "1a", 0, 0, 0], ["Y", "2g", 0, 0, 0.3391], ["Rh", "1d", 0.5, 0.5, 0.5], ["Pd", "2h", 0.5, 0.5, 0.1678]], "relaxed_in": "r²SCAN", "starting_structure": "a calculated one from the Alexandria database"}, "values": {"filled_shells": {"Y 4d": {"electrons_per_atom": 2.0, "centre_eV": -2.52, "lower_mark_eV": -4.2, "upper_mark_eV": -0.4}, "Rh 4d": {"electrons_per_atom": 8.4, "centre_eV": -2.46, "lower_mark_eV": -3.5, "upper_mark_eV": -1.5}, "Pd 4d": {"electrons_per_atom": 9.3, "centre_eV": -3.49, "lower_mark_eV": -4.2, "upper_mark_eV": -2.4}}, "states_at_the_fermi_level_per_eV_per_atom": 0.58, "mean_states_per_eV_per_atom_in_ranges_from_the_fermi_level": {"−1.5 to 0 eV": 0.45, "−0.3 to 0 eV": 0.5, "0 to 0.3 eV": 0.63, "0 to 1.5 eV": 0.83}, "shares_at_the_fermi_level_percent": {"Y 4d": 48, "Rh 4d": 19, "Pd 4d": 9, "the rest": 25}, "states_at_the_fermi_level_per_eV_per_atom_of_its_element": {"Y 4d": 0.56, "Rh 4d": 0.65, "Pd 4d": 0.15}}, "ground_state": {"method": "r²SCAN", "program": "our DFT code", "energy_above_hull_meV_per_atom": 20, "magnetic_order": "none"}, "notes_on_the_results": {"notes": ["Within 1.5 eV of the Fermi level the density of states, per eV and atom and averaged over about 0.1 eV, is highest (1.18) at +1.40 eV. Within 1.5 eV of the Fermi level it is lowest (0.34) at −0.80 eV."]}, "run_times": {"this_property": ["Our DFT code, r²SCAN single point with density of states (6 atoms, 400 k-points, 2,527-point k-mesh for the density of states): 28 s on 4 vCPUs (AMD EPYC)."]}}